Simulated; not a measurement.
{"formula": "Sb2S3", "space_group": "Pnma", "property": "the electronic and static permittivities, Born charges and optical vibrations at Γ", "method": {"name": "the dielectric response, starting from the crystal as relaxed in HSEsol", "program": "our DFT code", "as_run": ["Our DFT code calculated the response to a field and the vibrations at Γ by perturbation theory in HSEsol, for the relaxed crystal. The force constants come from a coarser k-mesh than usual, and are corrected by the change that r²SCAN shows between the two."], "in_general": "Perturbation theory gives the electronic permittivity and, except in most magnets, the Born charges. Where it can't take the ground state's functional, another stands in. Harmonic vibrations give the ions' part. Against measurements, r²SCAN's electronic permittivity was typically 5% off (HSE06's 2%), at worst 31% high or 66% low, and the top frequency 3%. Across 120 crystals, r²SCAN's static permittivity was typically 4% off below 20, and 21% above. Our DFT code gives the electrons' response and force constants. A repeat uses VASP. Our own scripts take slopes where runs give only forces or Berry phases, impose symmetry and sum rules, find the modes, and apply Gonze and Lee's formulas."}, "notes": ["Our DFT code calculated the response to a field and the vibrations at Γ by perturbation theory in HSEsol, for the relaxed crystal. The force constants come from a coarser k-mesh than usual, and are corrected by the change that r²SCAN shows between the two."], "caution": "Some of these results are doubtful; see the notes after them.", "values": {"electronic_permittivity": null, "static_permittivity": null, "refractive_index": null, "birefringence": null, "lowest_optical_vibration_at_Γ_in_cm⁻¹": null, "highest_vibration_at_Γ_without_the_longitudinal_shift_in_cm⁻¹": null, "highest_vibration_at_Γ_with_the_longitudinal_shift_in_cm⁻¹": null}, "structure": {"cell": {"a": 11.452, "b": 3.801, "c": 11.118}, "sites": [["Sb", "4c", 0.0308, 0.25, 0.1742], ["Sb", "4c", 0.3526, 0.25, 0.9669], ["S", "4c", 0.0474, 0.25, 0.6225], ["S", "4c", 0.2039, 0.25, 0.3112], ["S", "4c", 0.3749, 0.25, 0.5609]], "relaxed_in": "HSEsol", "starting_structure": "a measured one from the Crystallography Open Database"}, "notes_on_the_results": {"notes": ["This tool's values are printed only as calculated, and are too unsure to count as results. The response to a field didn't converge with the k-points of our usual mesh, and a run on a finer one gave no result.", "Electronic permittivity ε∞, with the ions held: 7.04 along a, 12.14 along b and 10.51 along c, with a mean of 9.90. Well below the gap and above the vibrations, the mean gives a refractive index of 3.146, and the birefringence is 0.831.", "Born charges in e, as means over directions: Sb1 +4.35 (principal values +1.81, +5.16 and +6.08), Sb2 +4.64 (principal values +2.69, +4.21 and +7.02), S1 −3.15 (principal values −3.98, −3.87 and −1.62), S2 −2.79 (principal values −3.82, −3.42 and −1.14), S3 −3.05 (principal values −4.39, −3.44 and −1.31).", "Static permittivity, with the ions free and the cell held: 10.8 along a, 140 along b and 57.4 along c, with a mean of 69.6. Of the 59.7 that the ions add to the mean, 26.7 comes from the vibration at 44 cm⁻¹ (kinetic energy 89% Sb and 11% S), 15.4 from that at 116 cm⁻¹ (72% S and 28% Sb) and 8.21 from that at 93 cm⁻¹ (60% Sb and 40% S). The lowest vibration that adds 0.1 or more is at 31 cm⁻¹ (71% Sb and 29% S), and adds 0.21. The polar vibrations' mean frequency, weighted by what each adds and taken over inverse squares, is 57 cm⁻¹.", "Optical vibrations at Γ, without the longitudinal shift, run from 24 to 357 cm⁻¹, and number 57. The lowest one's kinetic energy is 86% Sb and 14% S, and the highest one's 79% S and 21% Sb. With the field that a long polar wave brings, the highest frequency in any direction is 361 cm⁻¹."], "on_the_method": {"caveats": ["This tool's values are printed only as calculated, and are too unsure to count as results."]}}, "run_times": {"this_calculation": ["Our DFT code, HSEsol DFPT Γ-point phonons with their ground state (20 atoms, 12 k-points): 39 min on 32 vCPUs (Intel Xeon).", "Our DFT code, r²SCAN DFPT Γ-point phonons with their ground state, 2 runs (20 atoms): 3.3 min (12 k-points) and 7.0 min (32 k-points) on 16 vCPUs (AMD EPYC).", "Our DFT code, HSEsol DFPT permittivity and Born charges with their ground state (20 atoms, 12 k-points): 22 min on 32 vCPUs (Intel Xeon).", "Our DFT code, r²SCAN DFPT permittivity and Born charges with their ground state, 2 runs (20 atoms): 2.4 min (12 k-points) and 6.0 min (32 k-points, 192-point k-mesh for the field's response in a reduced basis) on 16 vCPUs (Intel Xeon).", "Our DFT code, HSEsol DFPT permittivity and Born charges with their ground state, unfinished (20 atoms, 48 k-points): 10 h on 32 vCPUs (AMD EPYC).", "Together these used 358 vCPU-hours."]}}